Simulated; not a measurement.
{"formula": "BiFe6O2(PO4)6", "space_group": "Pm", "property": "magnetic ground state among collinear orders", "method": {"name": "r²SCAN+U (U = 2.5 eV on Fe)", "program": "dft", "known_error": "On oxides and halides with a U in our tests, it told rightly whether a magnet has a net moment or is an antiferromagnet in 158 of 184, missed measured ordered moments by 0.3 μB on average, and gave an order to 10 of 11 that really have none. Its competing phases and elements may have used any of our builds. Put on one zero, their energies agreed within 0.13 meV per atom in nine of ten, but about one magnetic run in fifty ended in another state."}, "notes": ["The moments are spins alone, and a site's is that within a sphere whose radius is about 0.4 of its atom's shortest bond.", "A label such as Fe1 counts that element's sites, in the structure's order.", "The values with spin–orbit coupling rest on a further run, with no atom moved and the spins started along c. All the others leave it out."], "caution": "Some of these results are doubtful; see the notes after them.", "values": {"magnetic_order": "antiferromagnetic", "kind_of_order_is_decided_in_this_method": false, "net_moment_μB_per_formula_unit": 0.0, "site_moments_μB": {"Fe1": [3.71, -3.71], "Fe2": [3.88, -3.88], "Fe3": [3.86, -3.86], "Fe4": [3.92, -3.92], "Fe5": [3.94, -3.94], "O1": [0.05, -0.05], "O3": [0.06, -0.06], "O4": [0.09, -0.09], "O5": [0.1, -0.1], "O6": [0.07, -0.07], "O7": [0.07, -0.07], "O8": [0.07, -0.07], "O9": [0.07, -0.07], "O10": [0.06, -0.06], "O11": [0.14, -0.14], "O12": [0.13, -0.13], "O13": [0.09, -0.09], "O15": [0.04, -0.04], "O16": [0.05, -0.05], "O18": [0.1, -0.1], "O19": [0.04, -0.04], "O20": [0.07, -0.07]}, "with_spin_orbit": {"sizes_of_spin_moments_μB": {"Fe": {"from": 3.73, "to": 3.94}}}, "without_it_on_the_same_k_points": {"sizes_of_spin_moments_μB": {"Fe": {"from": 3.73, "to": 3.94}}}, "list_of_orders": [{"order": "spins opposed in none of the Fe5–Fe5 pairs at 3.11 Å, all of the Fe3–Fe5 pairs at 3.43 Å, all of the Fe1–Fe2 pairs at 3.59 Å, all of the Fe3–Fe4 pairs at 3.78 Å and none of the Fe2–Fe4 pairs at 4.55 Å", "energy_meV_per_magnetic_atom": -39}, {"order": "spins opposed in none of the Fe5–Fe5 pairs at 3.11 Å, all of the Fe3–Fe5 pairs at 3.43 Å, all of the Fe1–Fe2 pairs at 3.59 Å, none of the Fe3–Fe4 pairs at 3.78 Å and all of the Fe2–Fe4 pairs at 4.55 Å", "energy_meV_per_magnetic_atom": -39}, {"order": "spins opposed in none of the Fe5–Fe5 pairs at 3.11 Å, all of the Fe3–Fe5 pairs at 3.43 Å, none of the Fe1–Fe2 pairs at 3.59 Å, all of the Fe3–Fe4 pairs at 3.78 Å and all of the Fe2–Fe4 pairs at 4.55 Å", "energy_meV_per_magnetic_atom": -39}, {"order": "the ground state's order (spins opposed in none of the Fe5–Fe5 pairs at 3.11 Å, all of the Fe3–Fe5 pairs at 3.43 Å, all of the Fe1–Fe2 pairs at 3.59 Å, all of the Fe3–Fe4 pairs at 3.78 Å and all of the Fe2–Fe4 pairs at 4.55 Å)", "energy_meV_per_magnetic_atom": -38}, {"order": "spins opposed in all of the Fe5–Fe5 pairs at 3.11 Å, half of the Fe3–Fe5 pairs at 3.43 Å, all of the Fe1–Fe2 pairs at 3.59 Å, all of the Fe3–Fe4 pairs at 3.78 Å and none of the Fe2–Fe4 pairs at 4.55 Å", "energy_meV_per_magnetic_atom": -33}, {"order": "parallel spins", "energy_meV_per_magnetic_atom": 0}]}, "structure": {"cell": {"a": 7.555, "b": 6.314, "c": 10.276, "beta": 100.1}, "sites": [["Bi", "1a", -0.0027, 0, 0.0005], ["Fe", "1a", -0.0011, 0, 0.387], ["Fe", "1a", 0.4228, 0, 0.6175], ["Fe", "1b", 0.2989, 0.5, 0.9902], ["Fe", "1b", 0.8568, 0.5, 0.7409], ["Fe", "2c", 0.6425, 0.2551, 0.1916], ["P", "1a", 0.3335, 0, 0.2949], ["P", "1a", 0.3889, 0, 0.9455], ["P", "1a", 0.8578, 0, 0.6691], ["P", "1b", 0.4223, 0.5, 0.6993], ["P", "1b", 0.9151, 0.5, 0.4195], ["P", "1b", 0.9651, 0.5, 0.0668], ["O", "1a", 0.1389, 0, 0.2118], ["O", "1a", 0.284, 0, 0.4353], ["O", "1a", 0.4353, 0, 0.8089], ["O", "1a", 0.5638, 0, 0.0495], ["O", "1a", 0.665, 0, 0.5915], ["O", "1a", 0.776, 0, 0.2776], ["O", "1a", 0.9908, 0, 0.5739], ["O", "1b", 0.157, 0.5, 0.1407], ["O", "1b", 0.2987, 0.5, 0.8011], ["O", "1b", 0.53, 0.5, 0.0879], ["O", "1b", 0.6192, 0.5, 0.7716], ["O", "1b", 0.7359, 0.5, 0.3153], ["O", "1b", 0.8678, 0.5, 0.5572], ["O", "1b", 0.9951, 0.5, 0.9216], ["O", "2c", 0.0218, 0.3055, 0.391], ["O", "2c", 0.2653, 0.1855, 0.9722], ["O", "2c", 0.3869, 0.3039, 0.6098], ["O", "2c", 0.4366, 0.1985, 0.271], ["O", "2c", 0.8589, 0.2985, 0.0909], ["O", "2c", 0.8931, 0.1903, 0.7646]], "relaxed_in": "r²SCAN+U (U = 2.5 eV on Fe)", "starting_structure": "a calculated one from the Alexandria database"}, "ground_state": {"method": "r²SCAN+U", "program": "dft", "energy_above_hull_meV_per_atom": 51}, "notes_on_the_results": {"notes": ["By their coarse meshes of k-points, the list's energies can be several meV off.", "The magnetic order is undecided, since the lowest states are too close to rank with confidence. One of them has a net moment of 0.7 μB per formula unit, and the values are for another. Spins are parallel out to 3.22 Å, and opposed in all of the Fe3–Fe5 pairs at 3.40 Å and in all of the Fe1–Fe5 pairs at 3.46 Å. The spins form alternating (1 0 −1) layers, 0.9 to 2.0 Å apart.", "This is the lowest state found from 50 collinear starts. The list's distances and energies, per Fe, are from rougher runs with fewer k-points, on the structure relaxed from parallel spins. With the two compared states relaxed and with the full k-points, this state lies 47 meV per Fe below parallel spins. The order that is lowest in the list ends 1.0 meV per Fe above this one. The list leaves out further states, from −39 up.", "The electrons with a U may settle in several states, and this is the lowest that a search found in this cell.", "The ground state's Fermi level lies about 0.3 eV below a gap of about 2.0 eV, with 2 holes between them for every 78 atoms. A functional without exact exchange, or a high symmetry, can spread out a carrier that the real crystal traps.", "The crystal comes out as a metal with its U, which suits insulators: a U favours moments, and an order of charges or orbitals that would open a gap can be missed."]}}